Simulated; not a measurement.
{"series": "Core levels after adsorption of AlMe3 on hydroxylated crystalline oxides", "what_changes": "the oxide", "about": "These values are gathered from the members' own records, and the series may have further members that aren't given here. A pair of members is compared in the methods that have both. The methods disagree on it if two put it in opposite orders, each by more than any stated margin, and it's otherwise too close to tell if one is within that margin. Signs are counted likewise. A percentage is null where the mean size is within the margin. Agreement between methods doesn't show that they're right.", "quantities": [{"quantity": "Al 2p3/2 binding energy from the clean face's vacuum level, in eV", "methods_and_checks": ["Plane-wave PAW DFT in VASP 6.6.1, as the difference of total energies with and without a core hole, corrected on a surface for the hole's periodic images. Each functional takes the same structure, which r²SCAN+rVV10 in our DFT code relaxed, mostly from a learned potential's proposal. Each element's binding energies are tied to one measured line, so the functionals' agreement on their size shows little, and it's their changes between members that test them. The runs have a frozen core, and on our test molecules r²SCAN's 2p shifts of Al, Si, P and S were on average 6 to 7% larger than all-electron PySCF's, by up to 0.6 eV, and some metals' were off by as large a share or more. A small shift whose initial- and final-state parts nearly cancel can be off by a larger one. A member with unlike atoms of an element gives the sort that its note names. Unless the quantity names an element, that atom can be of another element from one member to the next, as the one that binds comes first. Outside metals each face has its own zero, its vacuum level, so a change of binding energy between faces includes that of their potentials, and spectra wouldn't show it as it stands. Members can differ in their site and coverage, and their own records have the known errors."], "members": [{"member": "hydroxylated MgO(111), with 13.1 bridging OH per nm²", "note": "2p3/2 of Al in AlMe3, bonded to 3 C, and to O of the surface; its sort is unchecked against measurements", "r²SCAN": 75.54, "HSE06": 75.44, "PBEsol": 75.47}, {"member": "hydroxylated α-Al₂O₃(0001), with 15.3 bridging OH per nm²", "note": "2p3/2 of Al in AlMe3, bonded to 3 C, and to O of the surface; its sort is unchecked against measurements", "r²SCAN": 76.88, "HSE06": 76.8, "PBEsol": 76.8}, {"member": "α-cristobalite SiO₂(101) with 4.9 single silanols per nm²", "note": "2p3/2 of Al in AlMe3, bonded to 3 C, and to O of the surface; its sort is unchecked against measurements", "r²SCAN": 78.02, "HSE06": 77.95, "PBEsol": 77.95}, {"member": "hydroxylated anatase TiO₂(001), with 4.7 terminal OH per nm²", "note": "2p3/2 of Al in AlMe3, bonded to 3 C, and to O of the surface; its sort is unchecked against measurements", "r²SCAN": 77.38, "HSE06": 77.32, "PBEsol": 77.31}, {"member": "hydroxylated monoclinic HfO₂(-111), with 2.3 terminal OH and 2.3 bridging OH per nm²", "note": "2p3/2 of Al in AlMe3, bonded to 3 C, and to 2 O of the surface; its sort is unchecked against measurements", "r²SCAN": 78.25, "HSE06": 78.22, "PBEsol": 78.09}], "agreement": {"margin": 0.1, "all methods": {"on_each_member's_sign": {"agree": 5, "disagree": 0}, "on_each_pair's_order": {"agree": 10, "disagree": 0}}, "HSE06 against r²SCAN": {"on_each_member's_sign": {"agree": 5, "disagree": 0}, "on_each_pair's_order": {"agree": 10, "disagree": 0}, "mean_difference": -0.068, "mean_absolute_difference_as_percent_of_the_mean_size": 0.1, "mean_absolute_difference_in_changes_between_members_as_percent_of_their_mean_size": 2.4}, "PBEsol against r²SCAN": {"on_each_member's_sign": {"agree": 5, "disagree": 0}, "on_each_pair's_order": {"agree": 10, "disagree": 0}, "mean_difference": -0.09, "mean_absolute_difference_as_percent_of_the_mean_size": 0.1, "mean_absolute_difference_in_changes_between_members_as_percent_of_their_mean_size": 2.9}}}, {"quantity": "shift from free AlMe3's Al bonded to 3 C, in eV", "methods_and_checks": ["Plane-wave PAW DFT in VASP 6.6.1, as the difference of total energies with and without a core hole, corrected on a surface for the hole's periodic images. Each functional takes the same structure, which r²SCAN+rVV10 in our DFT code relaxed, mostly from a learned potential's proposal. Each element's binding energies are tied to one measured line, so the functionals' agreement on their size shows little, and it's their changes between members that test them. The runs have a frozen core, and on our test molecules r²SCAN's 2p shifts of Al, Si, P and S were on average 6 to 7% larger than all-electron PySCF's, by up to 0.6 eV, and some metals' were off by as large a share or more. A small shift whose initial- and final-state parts nearly cancel can be off by a larger one. A member with unlike atoms of an element gives the sort that its note names. Unless the quantity names an element, that atom can be of another element from one member to the next, as the one that binds comes first. Outside metals each face has its own zero, its vacuum level, so a change of binding energy between faces includes that of their potentials, and spectra wouldn't show it as it stands. Members can differ in their site and coverage, and their own records have the known errors."], "members": [{"member": "hydroxylated MgO(111), with 13.1 bridging OH per nm²", "note": "2p3/2 of Al in AlMe3, bonded to 3 C, and to O of the surface; counted from free AlMe3's Al bonded to 3 C; its sort is unchecked against measurements", "r²SCAN": -3.8, "HSE06": -3.87, "PBEsol": -3.85}, {"member": "hydroxylated α-Al₂O₃(0001), with 15.3 bridging OH per nm²", "note": "2p3/2 of Al in AlMe3, bonded to 3 C, and to O of the surface; counted from free AlMe3's Al bonded to 3 C; its sort is unchecked against measurements", "r²SCAN": -2.46, "HSE06": -2.51, "PBEsol": -2.51}, {"member": "α-cristobalite SiO₂(101) with 4.9 single silanols per nm²", "note": "2p3/2 of Al in AlMe3, bonded to 3 C, and to O of the surface; counted from free AlMe3's Al bonded to 3 C; its sort is unchecked against measurements", "r²SCAN": -1.32, "HSE06": -1.35, "PBEsol": -1.37}, {"member": "hydroxylated anatase TiO₂(001), with 4.7 terminal OH per nm²", "note": "2p3/2 of Al in AlMe3, bonded to 3 C, and to O of the surface; counted from free AlMe3's Al bonded to 3 C; its sort is unchecked against measurements", "r²SCAN": -1.96, "HSE06": -1.98, "PBEsol": -2.01}, {"member": "hydroxylated monoclinic HfO₂(-111), with 2.3 terminal OH and 2.3 bridging OH per nm²", "note": "2p3/2 of Al in AlMe3, bonded to 3 C, and to 2 O of the surface; counted from free AlMe3's Al bonded to 3 C; its sort is unchecked against measurements", "r²SCAN": -1.09, "HSE06": -1.08, "PBEsol": -1.23}], "agreement": {"margin": 0.1, "all methods": {"on_each_member's_sign": {"agree": 5, "disagree": 0}, "on_each_pair's_order": {"agree": 10, "disagree": 0}}, "HSE06 against r²SCAN": {"on_each_member's_sign": {"agree": 5, "disagree": 0}, "on_each_pair's_order": {"agree": 10, "disagree": 0}, "mean_difference": -0.032, "mean_absolute_difference_as_percent_of_the_mean_size": 1.7, "mean_absolute_difference_in_changes_between_members_as_percent_of_their_mean_size": 2.9}, "PBEsol against r²SCAN": {"on_each_member's_sign": {"agree": 5, "disagree": 0}, "on_each_pair's_order": {"agree": 10, "disagree": 0}, "mean_difference": -0.068, "mean_absolute_difference_as_percent_of_the_mean_size": 3.2, "mean_absolute_difference_in_changes_between_members_as_percent_of_their_mean_size": 2.7}}}, {"quantity": "C 1s binding energy from the clean face's vacuum level, in eV", "methods_and_checks": ["Plane-wave PAW DFT in VASP 6.6.1, as the difference of total energies with and without a core hole, corrected on a surface for the hole's periodic images. Each functional takes the same structure, which r²SCAN+rVV10 in our DFT code relaxed, mostly from a learned potential's proposal. Each element's binding energies are tied to one measured line, so the functionals' agreement on their size shows little, and it's their changes between members that test them. The runs have a frozen core, and on our test molecules r²SCAN's 2p shifts of Al, Si, P and S were on average 6 to 7% larger than all-electron PySCF's, by up to 0.6 eV, and some metals' were off by as large a share or more. A small shift whose initial- and final-state parts nearly cancel can be off by a larger one. A member with unlike atoms of an element gives the sort that its note names. Unless the quantity names an element, that atom can be of another element from one member to the next, as the one that binds comes first. Outside metals each face has its own zero, its vacuum level, so a change of binding energy between faces includes that of their potentials, and spectra wouldn't show it as it stands. Members can differ in their site and coverage, and their own records have the known errors."], "members": [{"member": "hydroxylated MgO(111), with 13.1 bridging OH per nm²", "note": "1s of C in AlMe3, bonded to 3 H and Al; its sort is unchecked against measurements", "r²SCAN": 286.38, "HSE06": 286.37, "PBEsol": 286.48}, {"member": "hydroxylated α-Al₂O₃(0001), with 15.3 bridging OH per nm²", "note": "1s of C in AlMe3, bonded to 3 H and Al; its sort is unchecked against measurements", "r²SCAN": 287.64, "HSE06": 287.64, "PBEsol": 287.74}, {"member": "α-cristobalite SiO₂(101) with 4.9 single silanols per nm²", "note": "1s of C in AlMe3, bonded to 3 H and Al; the mean of 1 at 288.40 and 2 at 288.54 in r²SCAN; its sort is unchecked against measurements", "r²SCAN": 288.49, "HSE06": 288.51, "PBEsol": 288.57}, {"member": "hydroxylated anatase TiO₂(001), with 4.7 terminal OH per nm²", "note": "1s of C in AlMe3, bonded to 3 H and Al; its sort is unchecked against measurements", "r²SCAN": 288.05, "HSE06": 288.09, "PBEsol": 288.14}, {"member": "hydroxylated monoclinic HfO₂(-111), with 2.3 terminal OH and 2.3 bridging OH per nm²", "note": "1s of C in AlMe3, bonded to 3 H and Al, and to Hf of the surface; its sort is unchecked against measurements", "r²SCAN": 288.13, "HSE06": 288.18, "PBEsol": 288.22}], "agreement": {"margin": 0.1, "all methods": {"on_each_member's_sign": {"agree": 5, "disagree": 0}, "on_each_pair's_order": {"agree": 9, "disagree": 0, "too_close_to_tell": 1}}, "HSE06 against r²SCAN": {"on_each_member's_sign": {"agree": 5, "disagree": 0}, "on_each_pair's_order": {"agree": 9, "disagree": 0, "too_close_to_tell": 1}, "mean_difference": 0.02, "mean_absolute_difference_as_percent_of_the_mean_size": 0.0, "mean_absolute_difference_in_changes_between_members_as_percent_of_their_mean_size": 3.4}, "PBEsol against r²SCAN": {"on_each_member's_sign": {"agree": 5, "disagree": 0}, "on_each_pair's_order": {"agree": 9, "disagree": 0, "too_close_to_tell": 1}, "mean_difference": 0.092, "mean_absolute_difference_as_percent_of_the_mean_size": 0.0, "mean_absolute_difference_in_changes_between_members_as_percent_of_their_mean_size": 1.1}}}, {"quantity": "shift from free AlMe3's C bonded to 3 H and Al, in eV", "methods_and_checks": ["Plane-wave PAW DFT in VASP 6.6.1, as the difference of total energies with and without a core hole, corrected on a surface for the hole's periodic images. Each functional takes the same structure, which r²SCAN+rVV10 in our DFT code relaxed, mostly from a learned potential's proposal. Each element's binding energies are tied to one measured line, so the functionals' agreement on their size shows little, and it's their changes between members that test them. The runs have a frozen core, and on our test molecules r²SCAN's 2p shifts of Al, Si, P and S were on average 6 to 7% larger than all-electron PySCF's, by up to 0.6 eV, and some metals' were off by as large a share or more. A small shift whose initial- and final-state parts nearly cancel can be off by a larger one. A member with unlike atoms of an element gives the sort that its note names. Unless the quantity names an element, that atom can be of another element from one member to the next, as the one that binds comes first. Outside metals each face has its own zero, its vacuum level, so a change of binding energy between faces includes that of their potentials, and spectra wouldn't show it as it stands. Members can differ in their site and coverage, and their own records have the known errors."], "members": [{"member": "hydroxylated MgO(111), with 13.1 bridging OH per nm²", "note": "1s of C in AlMe3, bonded to 3 H and Al; counted from free AlMe3's C bonded to 3 H and Al; its sort is unchecked against measurements", "r²SCAN": -3.08, "HSE06": -3.11, "PBEsol": -3.06}, {"member": "hydroxylated α-Al₂O₃(0001), with 15.3 bridging OH per nm²", "note": "1s of C in AlMe3, bonded to 3 H and Al; counted from free AlMe3's C bonded to 3 H and Al; its sort is unchecked against measurements", "r²SCAN": -1.82, "HSE06": -1.84, "PBEsol": -1.81}, {"member": "α-cristobalite SiO₂(101) with 4.9 single silanols per nm²", "note": "1s of C in AlMe3, bonded to 3 H and Al; the mean of 1 at -1.05 and 2 at -0.91 in r²SCAN; counted from free AlMe3's C bonded to 3 H and Al; its sort is unchecked against measurements", "r²SCAN": -0.96, "HSE06": -0.97, "PBEsol": -0.98}, {"member": "hydroxylated anatase TiO₂(001), with 4.7 terminal OH per nm²", "note": "1s of C in AlMe3, bonded to 3 H and Al; counted from free AlMe3's C bonded to 3 H and Al; its sort is unchecked against measurements", "r²SCAN": -1.41, "HSE06": -1.39, "PBEsol": -1.4}, {"member": "hydroxylated monoclinic HfO₂(-111), with 2.3 terminal OH and 2.3 bridging OH per nm²", "note": "1s of C in AlMe3, bonded to 3 H and Al, and to Hf of the surface; counted from free AlMe3's C bonded to 3 H and Al; its sort is unchecked against measurements", "r²SCAN": -1.32, "HSE06": -1.3, "PBEsol": -1.33}], "agreement": {"margin": 0.1, "all methods": {"on_each_member's_sign": {"agree": 5, "disagree": 0}, "on_each_pair's_order": {"agree": 9, "disagree": 0, "too_close_to_tell": 1}}, "HSE06 against r²SCAN": {"on_each_member's_sign": {"agree": 5, "disagree": 0}, "on_each_pair's_order": {"agree": 9, "disagree": 0, "too_close_to_tell": 1}, "mean_difference": -0.004, "mean_absolute_difference_as_percent_of_the_mean_size": 1.2, "mean_absolute_difference_in_changes_between_members_as_percent_of_their_mean_size": 3.0}, "PBEsol against r²SCAN": {"on_each_member's_sign": {"agree": 5, "disagree": 0}, "on_each_pair's_order": {"agree": 9, "disagree": 0, "too_close_to_tell": 1}, "mean_difference": 0.002, "mean_absolute_difference_as_percent_of_the_mean_size": 0.8, "mean_absolute_difference_in_changes_between_members_as_percent_of_their_mean_size": 2.1}}}, {"quantity": "shift from the substrate's own line, of a surface atom that the species has changed, in eV", "methods_and_checks": ["Plane-wave PAW DFT in VASP 6.6.1, as the difference of total energies with and without a core hole, corrected on a surface for the hole's periodic images. Each functional takes the same structure, which r²SCAN+rVV10 in our DFT code relaxed, mostly from a learned potential's proposal. Each element's binding energies are tied to one measured line, so the functionals' agreement on their size shows little, and it's their changes between members that test them. The runs have a frozen core, and on our test molecules r²SCAN's 2p shifts of Al, Si, P and S were on average 6 to 7% larger than all-electron PySCF's, by up to 0.6 eV, and some metals' were off by as large a share or more. A small shift whose initial- and final-state parts nearly cancel can be off by a larger one. A member with unlike atoms of an element gives the sort that its note names. Unless the quantity names an element, that atom can be of another element from one member to the next, as the one that binds comes first. Outside metals each face has its own zero, its vacuum level, so a change of binding energy between faces includes that of their potentials, and spectra wouldn't show it as it stands. Members can differ in their site and coverage, and their own records have the known errors."], "members": [{"member": "hydroxylated MgO(111), with 13.1 bridging OH per nm²", "note": "1s of surface O bonded to H and 3 Mg, and to Al of the species; its sort is unchecked against measurements", "r²SCAN": 2.58, "HSE06": 2.61, "PBEsol": 2.37}, {"member": "hydroxylated α-Al₂O₃(0001), with 15.3 bridging OH per nm²", "note": "1s of surface O bonded to H and 2 Al, and to Al of the species; its sort is unchecked against measurements", "r²SCAN": 2.17, "HSE06": 2.17, "PBEsol": 2.0}, {"member": "α-cristobalite SiO₂(101) with 4.9 single silanols per nm²", "note": "1s of surface O bonded to H and Si, and to Al of the species; its sort is unchecked against measurements", "r²SCAN": 1.52, "HSE06": 1.51, "PBEsol": 1.45}, {"member": "hydroxylated anatase TiO₂(001), with 4.7 terminal OH per nm²", "note": "1s of surface O bonded to H and Ti, and to Al of the species; its sort is unchecked against measurements", "r²SCAN": 1.2, "HSE06": 1.11, "PBEsol": 1.13}, {"member": "hydroxylated monoclinic HfO₂(-111), with 2.3 terminal OH and 2.3 bridging OH per nm²", "note": "4f7/2 of surface Hf bonded to 6 O and H, and to C of the species; its sort is unchecked against measurements", "r²SCAN": 0.02, "HSE06": 0.03, "PBEsol": 0.01}], "agreement": {"margin": 0.1, "all methods": {"on_each_member's_sign": {"agree": 4, "disagree": 0, "too_close_to_tell": 1}, "on_each_pair's_order": {"agree": 10, "disagree": 0}}, "HSE06 against r²SCAN": {"on_each_member's_sign": {"agree": 4, "disagree": 0, "too_close_to_tell": 1}, "on_each_pair's_order": {"agree": 10, "disagree": 0}, "mean_difference": -0.012, "mean_absolute_difference_as_percent_of_the_mean_size": 1.9, "mean_absolute_difference_in_changes_between_members_as_percent_of_their_mean_size": 4.3}, "PBEsol against r²SCAN": {"on_each_member's_sign": {"agree": 4, "disagree": 0, "too_close_to_tell": 1}, "on_each_pair's_order": {"agree": 10, "disagree": 0}, "mean_difference": -0.106, "mean_absolute_difference_as_percent_of_the_mean_size": 7.1, "mean_absolute_difference_in_changes_between_members_as_percent_of_their_mean_size": 8.2}}}]}